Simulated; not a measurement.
{"formula": "MoS2", "space_group": "R3m", "property": "point defect", "of": {"defect": "O on S's site", "site": ["S", "3a", 0, 0, 0.2497]}, "method": {"name": "r²SCAN+rVV10 supercell at one k-point, searched from several starting structures in PBEsol, corrected for its size, and set against HSE06's band edges, with the energies of the states that are stable or nearly so from a larger supercell of 96 atoms", "program": "VASP 6.6.1, with our DFT code for the band edges and the permittivity, and pydefect 0.10.1 for the correction", "known_error": "This sort of defect wasn't checked systematically, but donors' levels deeper than 0.1 eV were 0.4 eV from measured ones on average, and anion vacancies' 0.6 eV; formation energies were 0.5 eV off for Schottky and Frenkel pairs, nearly all in halides, and a like calculation of neutral oxygen vacancies was 0.8 eV off; those tests had no larger supercell."}, "notes": ["O₂ is taken as no richer than at 1000 K and 1 bar, and all else is at 0 K.", "An electron that might trap itself beside it wasn't sought. Only the nearest neighbours are listed, so longer bonds may be left out. An element's sites are numbered in the order in which the structure lists them."], "caution": "The crystal's structure or ground state is in some doubt; see the notes after the results.", "structure": {"cell": {"a": 3.175, "c": 18.582}, "sites": [["Mo", "3a", 0, 0, 0], ["S", "3a", 0, 0, 0.2497], ["S", "3a", 0, 0, 0.417]], "relaxed_in": "r²SCAN+rVV10", "starting_structure": "a measured one from the Crystallography Open Database"}, "values": {"host_band_gap_eV": 1.42, "stable_charges": [0], "transition_levels": [], "formation_energy_with_fermi_level_at_valence_band_top_eV": {"0": 0.47}, "formation_energy_with_fermi_level_in_mid_gap_eV": 0.47, "growth_for_these_energies": {"favours_the_defect": "most", "chemical_potentials_from_elements_at_0_K_eV": {"O": -3.23, "S": -1.49}, "in_equilibrium_with": ["solid MoO₂ from the Materials Project"]}}, "ground_state": {"method": "r²SCAN+rVV10", "program": "our DFT code", "energy_above_hull_meV_per_atom": 0, "magnetic_order": "none"}, "notes_on_the_results": {"notes": ["Charges from +2 to −2 were calculated, in a supercell of 48 atoms whose images lie 9.6 Å apart. There, at one mean-value k-point, away from Γ, VASP relaxed 28 defect structures with PBEsol, and then, with r²SCAN+rVV10, the best at each charge that the defect held. A relaxation stops, often at its first step in the second functional, once it is predicted to gain under 4 meV more in the first or 8 meV in the second, and that gain is counted. One that runs out of steps may have up to 50 meV left. The size correction (after Kumagai and Oba) uses a static permittivity of 5.9 to 15.0 by axis. Each of two sites of S had its own search through the charges. The numbers here are for the site S1, on which the defect costs least in r²SCAN+rVV10, to within 0.1 eV, in mid-gap.", "Aligned by the mean electrostatic potential, HSE06's valence-band top lies 0.28 eV below r²SCAN+rVV10's, and its conduction-band bottom 0.10 eV above r²SCAN+rVV10's, whose gap is 1.04 eV with the supercell's settings. Unless it is said below, a deep level stays put while those edges move, so its depth changes by that edge's shift.", "With r²SCAN+rVV10, VASP also relaxed the states that are stable or nearly so in a larger supercell, of 96 atoms whose images lie 12.7 Å apart, and corrected them likewise. That changed their energies by +0.04 eV at 0. The results include those changes, while the structures and any other state's energy are the first cell's. Counting from the valence-band top, the first cell alone gave no level in the gap.", "The defect is neutral at every Fermi level, with no level in the gap.", "At a charge of 0, it has 3 Mo at 2.07 Å, where S had 3 Mo at 2.40 Å, and lies 0.5 Å off the site.", "The levels on the other site are only for information, and are from r²SCAN+rVV10's energies in the first supercell, counted from HSE06's valence-band top. On S2 it costs 0.01 eV more in mid-gap, and has no level in the gap.", "The remaining notes are on the crystal's structure and ground state.", "At its size, the gap in r²SCAN+rVV10 is typically 20 to 40% too narrow, by our tests, and can be under half the real one."]}, "run_times": {"this_property": ["Our DFT code, r²SCAN single point, 2 runs (3 atoms): 2 s (196 k-points) and 3 s (722 k-points) on 4 vCPUs (AMD EPYC).", "Our DFT code, r²SCAN single point with band energies, 3 runs (3 atoms): from 6 s (196 k-points, bands at 38 k-points) to 9 s (196 k-points, bands at 151 k-points) on 4 vCPUs (AMD EPYC), summing to 23 s.", "Our DFT code, HSE06 single point with band energies (3 atoms, 432 k-points, bands at 2 k-points): 18 s on 16 vCPUs (AMD EPYC).", "Our DFT code, r²SCAN DFPT Γ-point phonons, permittivity and Born charges with their ground state (3 atoms, 338 k-points, further k-points of its own for the field's response): 28 s on 4 vCPUs (AMD EPYC).", "pydefect, finite-size charge corrections, 26 runs: 2 to 4 s each on 4 vCPUs, summing to 58 s.", "Its runs, timed or not, include those on the perfect crystal, and any on an element, but not those behind its hull of competing phases."]}}